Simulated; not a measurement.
{"formula": "YCoNiSi2", "space_group": "I-4m2", "property": "magnetic ground state among collinear orders", "method": {"name": "r²SCAN", "program": "dft", "known_error": "On metals of V to Ni other than oxides and halides in our tests, it told rightly whether a magnet has a net moment or is an antiferromagnet in 82 of 96, made strong magnets' net moments 14% too large on average, and gave moments to 13 of 22 that have no magnetic order. Its competing phases and elements may have used any of our builds. Put on one zero, their energies agreed within 0.13 meV per atom in nine of ten, but about one magnetic run in fifty ended in another state."}, "notes": ["The moments are spins alone, and a site's is that within a sphere whose radius is about 0.4 of its atom's shortest bond.", "The polarisation is averaged over about 0.1 eV.", "Moments that are too large can reverse the polarisation's sign, as they do in iron.", "In our tests r²SCAN made most magnetic metals' net moments too large, a few by over half. A weak moment can be several times too large, and even a large one may not be real."], "caution": "Some of these results are doubtful; see the notes after them.", "values": {"magnetic_order": "ferromagnetic", "kind_of_order_is_decided_in_this_method": true, "net_moment_μB_per_formula_unit": 1.32, "magnetisation_T": 0.21, "site_moments_μB": {"Co": 1.07, "Ni": 0.29}, "spin_polarisation_at_fermi_level_percent": 13, "list_of_orders": [{"order": "parallel spins", "energy_meV_per_magnetic_atom": 0}, {"order": "spins opposed in none of the Co–Co pairs at 3.94 Å and half at 5.52 Å", "energy_meV_per_magnetic_atom": 9.0}, {"order": "spins opposed in none of the Co–Co pairs at 3.94 Å and all at 5.52 Å", "energy_meV_per_magnetic_atom": 15.1}, {"order": "spins opposed in all of the Co–Co pairs at 3.94 Å and half at 5.52 Å", "energy_meV_per_magnetic_atom": 26}]}, "structure": {"cell": {"a": 3.932, "c": 9.558}, "sites": [["Y", "2a", 0, 0, 0], ["Co", "2c", 0, 0.5, 0.25], ["Ni", "2d", 0, 0.5, 0.75], ["Si", "4e", 0, 0, 0.3715]], "relaxed_in": "r²SCAN", "starting_structure": "a calculated one from the Alexandria database"}, "ground_state": {"method": "r²SCAN", "program": "dft", "energy_above_hull_meV_per_atom": 0}, "notes_on_the_results": {"notes": ["By their coarse meshes of k-points, the list's energies can be several meV off.", "This is the lowest state found from six collinear starts. The list's distances and energies, per Co, are from rougher runs with fewer k-points, on the structure relaxed from parallel spins. With the two compared states relaxed and with the full k-points, the best other state of short period (spins opposed in none of the pairs at 3.94 Å and all at 5.52 Å) lies 17.9 meV per Co higher. An order that turns over less often, as with two layers up and two down, or unevenly, as with one spin in four, lies closer to parallel spins, at +11.8 meV per Co with the full k-points, but isn't counted as the best other state. The list leaves out further states, from +120 up."]}}